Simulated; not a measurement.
{"formula": "FeNi2Pd5", "space_group": "Pbam", "property": "a calculation that gave no result", "of": {"calculation": "magnetocrystalline anisotropy", "settings": {"functional": "r2SCAN", "self-consistent": false}}, "method": {"name": "magnetocrystalline anisotropy, for the crystal as relaxed in r²SCAN", "program": "dft"}, "notes": ["The remaining notes are on the crystal's structure and ground state.", "r²SCAN puts the magnetic metals Cr, Fe and Co too low in energy beside many of their compounds, so one that has been made can seem unstable, most of all where that element is among its competing phases.", "r²SCAN can give a metal moments that are too large, or that the real one lacks, and can choose the wrong order."], "structure": {"cell": {"a": 5.333, "b": 10.682, "c": 3.837}, "sites": [["Fe", "2a", 0, 0, 0], ["Ni", "4h", 0.2369, 0.375, 0.5], ["Pd", "2c", 0, 0.5, 0], ["Pd", "4g", 0.0275, 0.7574, 0], ["Pd", "4h", 0.2292, 0.1183, 0.5]], "relaxed_in": "r²SCAN", "starting_structure": "a calculated one from the Alexandria database"}, "ground_state": {"method": "r²SCAN", "program": "dft", "energy_above_hull_meV_per_atom": 44, "magnetic_order": "ferromagnetic"}, "notes_on_the_results": {"notes": ["The anisotropy is not settled, since the spins' response to spin–orbit coupling comes out unstable. An unstable response may be the method's fault, or the calculated collinear order may be no minimum."]}, "run_times": {"this_calculation": ["r²SCAN single point with force-theorem magnetic anisotropy, stopped by an error, 3 runs (16 atoms, 216 k-points, spin-polarised): 55 s to 2.1 min each on 16 vCPUs, summing to 5.1 min."]}}